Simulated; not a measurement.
{"formula": "Sc6Mo7", "space_group": "R-3m", "property": "electric field gradients and quadrupole couplings", "method": {"name": "r²SCAN", "program": "dft", "known_error": "In our tests on 74 crystals, 83 quadrupole couplings of various elements lay typically 10% from the measured ones, and within 25% four times in five, though small ones can be far off."}, "notes": ["The gradients are for atoms at rest. Vzz is the tensor's principal value of largest size. A coupling is the size of eQVzz/h, for the isotope's tabulated quadrupole moment Q (Stone, IAEA, INDC(NDS)-0833, 2021). A site's number counts its element's sites in the structure's order."], "caution": "Some of these results are doubtful; see the notes after them.", "structure": {"cell": {"a": 5.371, "c": 29.597}, "sites": [["Sc", "6c", 0, 0, 0.1681], ["Sc", "6c", 0, 0, 0.3498], ["Sc", "6c", 0, 0, 0.4514], ["Mo", "3a", 0, 0, 0], ["Mo", "18h", 0.1647, 0.8353, 0.7412]], "relaxed_in": "r²SCAN", "starting_structure": "a calculated one from the Alexandria database"}, "values": {"sites": {"Sc1": {"Vzz_1e21_V_per_m2": -3.91, "asymmetry": 0.0, "Vzz_axis": "along c", "isotope": "45Sc", "quadrupole_coupling_size_MHz": 20.8, "highest_NQR_line_MHz": 4.45}, "Sc2": {"Vzz_1e21_V_per_m2": -0.53, "asymmetry": 0.0, "Vzz_axis": "along c (towards a neighbouring Sc)", "isotope": "45Sc", "quadrupole_coupling_size_MHz": 2.83, "highest_NQR_line_MHz": 0.607}, "Sc3": {"Vzz_1e21_V_per_m2": 6.9, "asymmetry": 0.0, "Vzz_axis": "along c (towards a neighbouring Sc)", "isotope": "45Sc", "quadrupole_coupling_size_MHz": 36.7, "highest_NQR_line_MHz": 7.87}, "Mo1": {"Vzz_1e21_V_per_m2": -6.28, "asymmetry": 0.0, "isotope": "95Mo", "quadrupole_coupling_size_MHz": 3.34, "highest_NQR_line_MHz": 1.0}, "Mo2": {"Vzz_1e21_V_per_m2": -1.45, "asymmetry": 0.07, "isotope": "95Mo", "quadrupole_coupling_size_MHz": 0.771, "highest_NQR_line_MHz": 0.231}}}, "ground_state": {"method": "r²SCAN", "program": "dft", "energy_above_hull_meV_per_atom": 99, "magnetic_order": "none"}, "notes_on_the_results": {"notes": ["At Sc2, a coarser mesh of k-points changes the gradient by 7%.", "At Mo1 and Mo2, a coarser mesh of k-points may change the gradient by up to a quarter, or by 0.04 × 10²¹ V/m² where it is small."]}, "run_times": {"this_property": ["r²SCAN single point with electric field gradients (13 atoms, 864 k-points): 12 s on 16 vCPUs (AMD EPYC).", "r²SCAN single point with electric field gradients (13 atoms, 400 k-points): 25 s on 4 vCPUs (Intel Xeon).", "Together these used 4.9 vCPU-minutes."]}}